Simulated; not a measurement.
{"material": "amorphous Ga₂₇Ge₅Se₆₈", "nominal_atomic_percent": {"Ga": 27.0, "Ge": 5.0, "Se": 68.0}, "how_its_cells_were_made": "A learned potential (a NEP) cooled 6 melts of about 100 atoms (starting temperature 1200 K) at 0.7 K/ps, under 0.3 GPa, and another, PET-MAD, annealed them. VASP, in r²SCAN+rVV10 without spin, then relaxed each glass's atoms and volume at 0 K. The melts were cooled under a load, which was chosen to bring six trial glasses near their measured densities. So fast a quench leaves more disorder than a real glass has, and the composition may really crystallise or unmix.", "cells": 6, "density": {"method": "The volume that VASP's r²SCAN+rVV10 gave after the learned potential's quench.", "known_error": "It was about 4% under the measured density in 32 chalcogenide glasses and films.", "g_per_cm3": 4.56}, "thermal_conductivity": {"method": "Calculated by the harmonic theory of Allen and Feldman, in r²SCAN+rVV10 without spin, by our plane-wave PAW DFT code. That relaxed each cell's atoms again at its volume, to 0.003 eV/Å, and found its force constants by perturbation theory, at 420 eV and Γ. They were interpolated to 4×4×4 wavevectors, with the long-ranged forces of the Born charges. Those forces are left out in cells 1, 2, 3, 4 and 6, where the filled and empty levels at that k-point, which may be a defect's, lie within 0.5 eV, and the levels there are smeared by 0.05 eV. A mode's diffusivity sums its couplings to the others by the heat flux, and we gave that sum's delta function a Gaussian's standard deviation of 0.41 to 0.46 meV, which is four spacings of the lower half of the modes. The modes have Bose–Einstein statistics, and the structure is frozen at every temperature. Anharmonicity, the long free paths of sound waves, any electrons' heat and a film's interfaces are left out.", "known_error": "It usually reads low, and it failed its check on changes. For about 35 chalcogenide glasses and films at room temperature, it gave a median of about 0.75 of the measured value, and 0.6 to 1.15 for eight in ten. Most bulk selenides read about 0.7, as did Ge₂Sb₂Te₅, the best-measured film, while one laboratory's films and two Te-rich glasses mostly read high. It followed the changes among bulk Ge–Ga–Se glasses, but among like tellurides it did worse than assuming none. Other temperatures are unchecked, and many such glasses soften or crystallise below 600 K.", "numerical_tests": "In tests on about ten chalcogenide cells, another k-point moved the value at 300 K by up to 4%, and the recommended 500 eV by about 1% at most. Leaving out the Born charges' forces lowered it by 2 to 6%. VASP's force constants, with our own sum, gave 7% more in one cell. Twice the atoms moved GeSe₂'s by −1 ± 3%.", "at_300_k_w_per_m_k": 0.17, "its_standard_error_over_the_cells": 0.006, "by_cell_at_300_k_w_per_m_k": {"1": 0.17, "2": 0.148, "3": 0.16, "4": 0.168, "5": 0.191, "6": 0.181}, "thermal_diffusivity_at_300_k_mm2_per_s": 0.12, "by_temperature_w_per_m_k": {"100 K": 0.149, "150 K": 0.161, "200 K": 0.166, "250 K": 0.168, "300 K": 0.17, "400 K": 0.171, "500 K": 0.172, "600 K": 0.172}, "notes_on_the_results": {"cautions": ["Cell 6: It had an imaginary mode of 7.8 cm⁻¹ at Γ, and was pushed along that and relaxed again."]}}, "minimum_thermal_conductivity": {"method": "Cahill and Pohl's formula, for comparison, with the speeds of sound from Voigt's averages of VASP's r²SCAN+rVV10 elastic constants. For those a learned potential proposed how the ions follow a strain.", "known_error": "It reads high. For about 35 chalcogenides, the value at 300 K was a median 1.3 times the measured one, and 1.1 to 2.1 for eight in ten. Such cells' Young's moduli average about 14% under the measured ones, so the speeds are probably a little low.", "longitudinal_and_transverse_speeds_km_per_s": [2.61, 1.48], "at_300_k_w_per_m_k": 0.33, "at_high_temperature_w_per_m_k": 0.34}, "thermodynamics": {"method": "Our harmonic sums over the same r²SCAN+rVV10 modes of our DFT code, at constant volume.", "known_error": "They weren't checked against measurements. They leave out anharmonicity, expansion, the glass transition and the configurational entropy.", "heat_capacity_j_per_g_k": {"100 K": 0.222, "150 K": 0.268, "200 K": 0.291, "250 K": 0.303, "300 K": 0.31, "400 K": 0.317, "500 K": 0.321, "600 K": 0.323}, "vibrational_entropy_at_300_k_j_per_k_and_mole_of_atoms": 39.2, "zero_point_energy_mev_per_atom": 27.9}, "vibrations": {"method": "Our sums over the same harmonic r²SCAN+rVV10 modes and Allen–Feldman diffusivities of our DFT code, with the cells pooled. A participation ratio is 1 where all atoms share a mode's energy equally.", "known_error": "They weren't checked against measurements. In four cells of various glasses, VASP's wavenumbers agreed within about 5 cm⁻¹ (root mean square). So small a cell describes the lowest band poorly, and overstates a localised mode's participation ratio.", "columns": ["per cent of the modes", "their mean diffusivity in mm²/s", "per cent of the conductivity at 300 K", "their mean participation ratio at Γ", "per cent of the infrared intensity at Γ, by the Born charges of cell 5"], "by_wavenumber_per_cm": {"0 to 20": [1.4, 0.658, 7.8, 0.27, 0.1], "20 to 40": [6.5, 0.336, 19.0, 0.44, 0.8], "40 to 60": [9.5, 0.23, 19.2, 0.43, 2.3], "60 to 80": [11.4, 0.185, 18.4, 0.49, 2.8], "80 to 100": [10.5, 0.14, 12.7, 0.47, 5.1], "100 to 120": [7.9, 0.107, 7.3, 0.41, 4.3], "120 to 140": [4.8, 0.067, 2.8, 0.33, 2.8], "140 to 160": [2.8, 0.026, 0.6, 0.13, 4.3], "160 to 180": [4.9, 0.03, 1.2, 0.17, 4.1], "180 to 200": [6.7, 0.037, 2.1, 0.22, 4.8], "200 to 220": [5.8, 0.032, 1.5, 0.19, 15.9], "220 to 240": [6.4, 0.037, 1.9, 0.2, 18.5], "240 to 260": [7.1, 0.045, 2.5, 0.23, 10.9], "260 to 280": [7.3, 0.035, 2.0, 0.18, 11.6], "280 to 300": [4.1, 0.02, 0.6, 0.11, 5.0], "300 to 320": [2.4, 0.013, 0.2, 0.07, 5.4], "320 to 340": [0.4, 0.003, 0.0, 0.03, 1.3]}}, "run_times": ["r²SCAN+rVV10 relaxation, perturbation theory and Allen–Feldman sums in our DFT code, 5 runs (97 to 103 atoms): 2,914 to 8,985 s each on 16 vCPUs (AMD EPYC).", "r²SCAN+rVV10 relaxation, perturbation theory with a field and Allen–Feldman sums in our DFT code (97 atoms): 3,307 s on 16 vCPUs (AMD EPYC)."]}